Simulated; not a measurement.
{"material": "amorphous Ti₅₁Ba₃₀Ge₁₁Si₈ oxide", "family": "optical oxide films and glasses", "design": {"base": "Ti", "second": "Si", "second_percent": 8, "third": "Ba", "third_percent": 30, "fourth": "Ge", "fourth_percent": 11}, "nominal_atomic_percent": {"Ba": 11.11, "Ge": 4.07, "O": 62.96, "Si": 2.96, "Ti": 18.89}, "method": "The learned potential PET-MAD-S 1.6 cooled 6 melts of about 100 atoms (starting temperature 3400 to 4200 K) at 75 to 92 K/ps, with its pressure corrected to DFT's, to 45% of their starting temperature, and then to 300 K in a few ps. r²SCAN+rVV10 then relaxed each glass's atoms and volume at 0 K. Springs kept the hot anions from pairing. So fast a quench leaves more disorder than a real glass has, and the composition may really crystallise or unmix. VASP then calculated the cells in r²SCAN+rVV10 at one k-point, without spin. A cell counts as relaxed if no force is over 0.15 eV/Å. A learned potential proposes how the ions follow a strain or a field, and directions in which it slides are pinned. That can leave one cell's modulus a fifth too high. The moduli are Voigt's averages, an upper bound. Neighbours are counted within 1.32 times the cation's usual distance to its three nearest anions, and their means are over the cations. The mean bond length averages each kind of bond's median. The formation energy is from the elements' crystals and molecules, whose runs had their own cutoff and k-meshes, with no correction. The electrons' responses are plain r²SCAN's. The spectrum is of independent electrons on a finer mesh, with the empty bands raised by HSE06's shift. Tauc's line is fitted where α is 30,000 to 200,000 per cm, and no gap is given where it ends well below the cells' lowest transitions. The index is at 633 nm, from ε∞ in a finite field, with that spectrum's dispersion.", "check_against_measurements": {"summary": "Against measurements on dense films and bulk glasses of oxides and oxynitrides, this method's mean error, and its root-mean-square error in a change, were: density 1% low and 5% (45 cases); Young's modulus 18% low and 21% (29 cases); index 1% high and 3% (34 cases); dielectric constant κ 3% low and 37% (76 cases); Tauc gap 13% low and 23% (31 cases, and 1 with no value). Over amorphous materials of all sorts, they were 1% high and 2% for 50 bond lengths, and 1% high and 13% for 53 coordination numbers. No formation energy or thermal conductivity was compared.", "properties": {"density": {"bar": "met", "least_change_taken_as_resolved": "12%"}, "Young's modulus": {"bar": "missed, with an error in a change of 21% (23% among films), against a bar of 11% and 64% for predicting no change", "least_change_taken_as_resolved": "26%"}, "refractive index": {"bar": "missed, with an error in a change of 4.1% among films, against a bar of 3.5% and 19% for predicting no change", "least_change_taken_as_resolved": "7%"}, "dielectric constant κ": {"bar": "missed, with an error in a change of 37% (45% among films), against a bar of 15% and 90% for predicting no change", "least_change_taken_as_resolved": "57%"}, "Tauc gap": {"bar": "missed, with an error in a change of 23%, against a bar of 9% and 39% for predicting no change", "least_change_taken_as_resolved": "26%"}, "mean bond length": {"bar": "missed, with an error in a change of 2.7% among films, against a bar of 2% and 22% for predicting no change", "least_change_taken_as_resolved": "4%"}, "mean coordination number": {"bar": "missed, with an error in a change of 13% (15% among films), against a bar of 10% and 69% for predicting no change", "least_change_taken_as_resolved": "17%"}}}, "density_g_per_cm3": {"mean": 4.318, "standard_error": 0.043, "cells": 6}, "youngs_modulus_gpa": {"mean": 72.682, "standard_error": 3.752, "cells": 6}, "refractive_index": {"mean": 1.982, "standard_error": 0.015, "cells": 4}, "static_dielectric_constant": {"mean": 15.922, "standard_error": 1.024, "cells": 4}, "tauc_gap_ev": {"mean": 4.431, "standard_error": 0.053, "cells": 4}, "mean_coordination": {"mean": 5.91, "standard_error": 0.083, "cells": 6}, "mean_bond_length_angstrom": {"mean": 2.257, "standard_error": 0.007, "cells": 6}, "formation_energy_ev_per_atom": {"mean": -3.16, "standard_error": 0.005, "cells": 6}, "reuss_lower_bound_on_youngs_modulus_gpa": 66.296, "neighbours": {"Ba": {"O": {"number": 8.227, "median_distance_angstrom": 2.8}}, "Ge": {"O": {"number": 4.208, "median_distance_angstrom": 1.773}}, "O": {"Ba": {"number": 1.444, "median_distance_angstrom": 2.8}, "Ge": {"number": 0.269, "median_distance_angstrom": 1.773}, "Si": {"number": 0.191, "median_distance_angstrom": 1.634}, "Ti": {"number": 1.569, "median_distance_angstrom": 1.917}}, "Si": {"O": {"number": 4.0, "median_distance_angstrom": 1.634}}, "Ti": {"O": {"number": 5.221, "median_distance_angstrom": 1.917}}}, "spectrum": {"note": "Near and below the gap it includes the defect states that so fast a quench leaves.", "photon_energy_ev": [3.4, 3.9, 4.4, 4.9, 5.4, 5.9, 6.4, 6.9, 7.4], "epsilon_2": [0.0, 0.001, 0.017, 0.479, 1.775, 3.15, 3.807, 3.822, 3.685]}, "notes_on_the_results": {"remarks": ["HSE06's highest filled and lowest empty levels at Γ, which may be a defect's, lie 4.30, 4.42, 3.97, 4.19 eV apart in the cells. It puts the six levels on each side of the gap 1.22 eV further apart, on average, than r²SCAN does.", "Tauc's line is fitted to the cells' mean r²SCAN spectrum of independent electrons, raised by that much, where α is 30,000 to 200,000 cm⁻¹. α first reaches 10,000 cm⁻¹ at 4.65 eV and 100,000 cm⁻¹ at 5.10 eV.", "The cells' own indices are 2.013, 1.950, 2.001, 1.964, and those cells' mean density is 4.306 g/cm³."]}, "run_times": ["melt and quench on the learned potential PET-MAD-S 1.6 (with VASP's single points, to correct its pressure), 6 runs (97 to 100 atoms): 4,917 to 11,670 s each on 4 vCPUs (AMD EPYC, Intel Xeon).", "r²SCAN+rVV10 relaxation in VASP, 6 runs (97 to 100 atoms): 699 to 1,421 s each on 16 vCPUs (AMD EPYC, Intel Xeon).", "r²SCAN response to a field in VASP, 4 runs (100 atoms): 1,286 to 3,717 s each on 16 vCPUs (AMD EPYC, Intel Xeon).", "r²SCAN+rVV10 force constants in VASP, 4 runs (100 atoms): 1,467 to 2,074 s each on 16 vCPUs (AMD EPYC, Intel Xeon).", "r²SCAN+rVV10 elastic constants in VASP, 6 runs (97 to 100 atoms): 2,414 to 5,801 s each on 16 vCPUs (AMD EPYC, Intel Xeon).", "HSE06 levels in VASP, 4 runs (100 atoms): 309 to 628 s each on 16 vCPUs (AMD EPYC, Intel Xeon).", "r²SCAN optical spectrum in VASP, 4 runs (100 atoms): 892 to 1,486 s each on 16 vCPUs (AMD EPYC, Intel Xeon)."]}